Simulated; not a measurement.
{"title": "Diffusion of O through Ni₃Al, as an interstitial", "series": ["Light impurities in Ni₃Al, between the sites", "O in intermetallic compounds, between the sites"], "method": "Plane-wave PAW DFT in VASP 6.6.1, in a neutral periodic cell of the ideal crystal, of fixed size, with no spin–orbit coupling. The supercells have no spin, though PBEsol tested the guest's main structures for a moment. The learned potentials PET-MAD-S 1.6 and PET-OMAD-S 1.0 proposed structures and shaped the optimiser's steps, and give none of the values. r²SCAN relaxed them with quicker settings: a coarse 2×2×2 k-mesh, a smearing of 0.2 eV, a cutoff of 400 eV, and softer PAW datasets, some with fewer semicore shells. Those also gave the guest's force constants, by central differences with the host held still. Its final energies are single points at 500 eV, with the recommended or harder datasets, on a 6×6×6 mesh in the coarse mesh's density (Harris's energy), extrapolated from a smearing of 0.1 eV to none. For those each structure was given any symmetry that it had within 0.1 Å, and stretched to those datasets' lattice, which was relaxed at 800 eV. r²SCAN+rVV10, PBEsol and RPBE gave single points at those structures on the coarse mesh, stretched to each one's own lattice (for r²SCAN+rVV10 only to first order, by the pressure), and take r²SCAN's correction for the mesh and its force constants. Each relaxed its own gases and elements.", "search": "Between them the potentials found 14 forms and tried 73 paths. r²SCAN's runs on those that could matter numbered 5 for single points, 1 for relaxations and 1 for searches for saddles. Each new saddle that converged was followed down to its ends. Twenty random cases were searched again, harder and from another seed but with the same potentials. They gave no path that was over 0.02 eV (1%) lower. The guest may push out a host atom that stays near, but the crystal has no other defect. In a real film, grain boundaries are often much faster than the lattice.", "definitions": "A migration barrier is the highest saddle of the lowest path found on which the guest can travel without end in those directions, over its lowest form. Directions are on the conventional cell's three axes. The diffusivity is a lone interstitial's, from harmonic transition-state theory for each hop found, summed over the crystal's network of them. It counts only the guest's own vibrations, and leaves out the host's, tunnelling, recrossing, expansion, melting and changes of phase. The theory fails where a barrier is under a few kT, and an error of 0.1 eV is 0.75 decades at 400 °C. The activation energy and D₀ are those of the tangent to ln D against 1/kT. The permeability is the interstitials' steady flux times a film's thickness, with 1 bar of each named gas on one side and no guest on the other. It assumes a dilute solution, surfaces in equilibrium with the gases, and that no compound of the guest forms, so under a reactive gas it's only a coefficient, to be scaled down to the guest's real activity. A relaxation volume is the defect's swelling of the crystal at a fixed shape: the rise in the cell's pressure times its volume, over the bulk modulus for an even scaling of the perfect crystal. A free crystal's can differ much where the crystal is anisotropic or its atoms shift under pressure, and a small one even in sign. The strain energy is roughly what the even swelling would release, and hasn't been taken off.", "known_errors": "The main method was set against measurements of B, C, N or O in compounds: 1 of its activation energies was off by 8% (0.17 eV too high). That had too few cases for a verdict. Any other quantity here is unchecked. In tests, a still finer mesh moved barriers by up to 0.04 eV (3%) in eight cases, harder datasets at 600 eV by up to 0.01 eV (1%) in six, and a self-consistent density by as much in five. The fine mesh's own correction can be 0.2 eV (about 10%), so the path that the coarse one chose may not be quite the lowest. The cell's size wasn't tested. Relaxation volumes come from the coarse mesh, and were up to 12% off for five interstitials, and probably about 20% for copper's vacancy, though one doubtful test gave 50%. A hop that seemed to lie well under the highest had only one single point, which can miss its top.", "doubts": ["With spin, r²SCAN makes this crystal ferromagnetic. These runs leave that out."], "host": {"name": "Ni₃Al", "structure": "Cu₃Au type", "space_group": "Pm-3m (221)", "r²SCAN lattice constants, Å": [3.523, 3.523, 3.523], "r²SCAN bulk modulus, under a uniform stretch with no relaxation, GPa": 203, "supercell": "108 sites, about 11 Å or more from their images", "formation energy, eV per atom": {"r²SCAN": -0.42, "r²SCAN+rVV10": -0.41, "PBEsol": -0.45, "RPBE": -0.42}, "r²SCAN mean Bader charges, e": {"Ni": -0.68, "Al": 2.03}}, "traps": "In r²SCAN, the Al vacancy binds this guest by 1.13 eV. In r²SCAN, the Ni vacancy binds this guest by 1.24 eV. Such traps lower the effective diffusivity, but not the steady permeation by interstitials.", "values": {"migration barrier in all three dimensions, eV": {"static": {"r²SCAN": 0.87, "r²SCAN+rVV10": 0.89, "PBEsol": 0.89, "RPBE": 0.71}, "with zero-point energies": {"r²SCAN": 0.86, "r²SCAN+rVV10": 0.89, "PBEsol": 0.88, "RPBE": 0.71}}, "agreement": "r²SCAN, r²SCAN+rVV10, PBEsol and RPBE put the lowest static barrier from 0.71 to 0.89 eV, a spread of 21% of r²SCAN's value.", "diffusivity": {"log₁₀ D, with D in m²/s": {"100 °C": {"r²SCAN": -18.2, "r²SCAN+rVV10": -18.6, "PBEsol": -18.5, "RPBE": -16.1}, "400 °C": {"r²SCAN": -13.0, "r²SCAN+rVV10": -13.2, "PBEsol": -13.1, "RPBE": -11.8}, "800 °C": {"r²SCAN": -10.5, "r²SCAN+rVV10": -10.6, "PBEsol": -10.6, "RPBE": -9.8}}, "activation energy at 400 °C, eV": {"r²SCAN": 0.87, "r²SCAN+rVV10": 0.9, "PBEsol": 0.89, "RPBE": 0.72}, "log₁₀ D₀ at 400 °C, with D₀ in m²/s": {"r²SCAN": -6.4, "r²SCAN+rVV10": -6.4, "PBEsol": -6.4, "RPBE": -6.4}}, "log₁₀ of the permeability, in atoms m⁻¹ s⁻¹": {"under O₂": {"100 °C": {"r²SCAN": 11.3, "r²SCAN+rVV10": 12.0, "PBEsol": 10.8, "RPBE": 7.4}, "400 °C": {"r²SCAN": 14.2, "r²SCAN+rVV10": 14.6, "PBEsol": 13.9, "RPBE": 12.0}, "800 °C": {"r²SCAN": 15.6, "r²SCAN+rVV10": 15.8, "PBEsol": 15.4, "RPBE": 14.2}}, "under H₂O and H₂": {"100 °C": {"r²SCAN": -17.0, "r²SCAN+rVV10": -16.2, "PBEsol": -19.5, "RPBE": -19.3}, "400 °C": {"r²SCAN": -0.4, "r²SCAN+rVV10": 0.1, "PBEsol": -1.7, "RPBE": -1.7}, "800 °C": {"r²SCAN": 7.5, "r²SCAN+rVV10": 7.8, "PBEsol": 6.6, "RPBE": 6.7}}}}, "the lowest form, in r²SCAN": {"form": "The guest lies 1.76 Å from the nearest site, which is one of Ni.", "guest's nearest atoms' distances, Å": {"Ni": [1.91, 1.91, 1.91, 1.91], "Al": [1.91, 1.91]}, "guest's Bader charge, e": -1.39, "guest's Bader volume, Å³": 8.5, "quanta of the guest's vibrations, meV": [48, 58, 58], "relaxation volume, Å³": 8.9, "strain energy of the fixed cell, eV": 0.04, "atoms around the guest (x y z from it, Å)": "Ni -1.91 0.00 0.00; Ni 1.91 0.00 0.00; Ni 0.00 1.91 0.00; Ni 0.00 -1.91 0.00; Al 0.00 0.00 -1.91; Al 0.00 0.00 1.91; Ni -1.79 1.79 -1.77; Ni 1.79 1.79 -1.77; Ni -1.79 -1.79 -1.77; Ni 1.79 -1.79 -1.77; Ni -1.79 1.79 1.77; Ni 1.79 1.79 1.77; Ni -1.79 -1.79 1.77; Ni 1.79 -1.79 1.77"}, "the highest saddle for travel in all three dimensions, in r²SCAN": {"on a hop in which": "the guest moves 1.51 Å", "form": "The guest lies 1.41 Å from the nearest site, which is one of Al.", "guest's nearest atoms' distances, Å": {"Al": [1.76], "Ni": [1.78, 1.78, 2.13]}, "guest's Bader charge, e": -1.25, "guest's Bader volume, Å³": 8.6, "quanta of the guest's vibrations across the path, meV": [75, 79], "relaxation volume, Å³": 11.4, "strain energy of the fixed cell, eV": 0.07, "atoms around the guest (x y z from it, Å)": "Al 0.61 -1.54 0.61; Ni 0.67 0.61 -1.54; Ni -1.54 0.61 0.67; Ni -1.24 -1.21 -1.24; Ni 2.28 0.55 0.48; Ni 0.48 0.55 2.28; Al 0.51 2.37 0.51; Ni -1.27 2.30 -1.27; Ni 2.30 -1.25 -1.31; Ni -1.31 -1.25 2.30; Ni 0.51 -3.02 -1.29; Ni -1.29 -3.02 0.51; Ni -1.28 0.54 -3.06; Ni -3.06 0.54 -1.28; Al 0.52 -1.27 -3.07; Al -3.07 -1.27 0.52; Ni 2.28 -1.23 2.28"}, "path": {"about": "These hops can be repeated without end, with any steps between forms that differ by under 0.35 Å, which are taken to have no barrier and aren't listed. Energies here are r²SCAN's with the quicker settings, which can be 0.1 eV or more off, over form A, which is the lowest. A form with no energy wasn't fully relaxed in DFT, and its shape may be a learned potential's.", "forms": {"A": {"energy, eV": 0.0, "form": "The guest lies 1.76 Å from the nearest site, which is one of Ni.", "guest's nearest atoms' distances, Å": {"Ni": [1.91, 1.91, 1.91, 1.91], "Al": [1.91, 1.91]}}, "B": {"energy, eV": null, "form": "The guest lies 1.51 Å from the nearest site, which is one of Al.", "guest's nearest atoms' distances, Å": {"Al": [1.76], "Ni": [1.79, 1.79, 1.79]}}}, "hops": [{"from": "A", "to": "B", "in which": "the guest moves 1.51 Å", "top, eV": 0.85}, {"from": "B", "to": "A", "in which": "the guest moves 1.51 Å", "top, eV": 0.85}]}, "run_times": ["a perfect crystal, relaxed in r²SCAN in VASP, 4 runs (1 to 4 atoms): 50 to 210 s each on 32 vCPUs (AMD EPYC, Intel Xeon).", "a perfect crystal, relaxed in PBEsol in VASP, 3 runs (1 to 4 atoms): 27 to 46 s each on 32 vCPUs (AMD EPYC, Intel Xeon).", "a perfect crystal, relaxed in RPBE in VASP, 3 runs (1 to 4 atoms): 27 to 111 s each on 32 vCPUs (AMD EPYC, Intel Xeon).", "a perfect crystal, relaxed in r²SCAN+rVV10 in VASP, 3 runs (1 to 4 atoms): 52 to 128 s each on 32 vCPUs (AMD EPYC, Intel Xeon).", "a reference gas, relaxed in r²SCAN in VASP, with its vibrations, 3 runs (2 to 3 atoms): 197 to 478 s each on 16 vCPUs (AMD EPYC).", "a reference gas, relaxed in PBEsol in VASP, with its vibrations, 3 runs (2 to 3 atoms): 195 to 297 s each on 16 vCPUs (AMD EPYC, Intel Xeon).", "a reference gas, relaxed in RPBE in VASP, with its vibrations, 3 runs (2 to 3 atoms): 90 to 297 s each on 16 vCPUs (AMD EPYC, Intel Xeon).", "a reference gas, relaxed in r²SCAN+rVV10 in VASP, with its vibrations, 3 runs (2 to 3 atoms): 550 to 1,077 s each on 16 vCPUs (AMD EPYC).", "single points in r²SCAN and r²SCAN+rVV10 in VASP, with Bader charges by critic2, and r²SCAN's levels on the fine mesh, 3 runs (108 to 109 atoms): 2,007 to 5,863 s each on 32 vCPUs (AMD EPYC, Intel Xeon).", "a PBEsol single point in VASP, on the coarse mesh, 3 runs (108 to 109 atoms): 553 to 730 s each on 16 vCPUs (AMD EPYC).", "a RPBE single point in VASP, on the coarse mesh, 3 runs (108 to 109 atoms): 884 to 1,067 s each on 16 vCPUs (AMD EPYC).", "a search for forms and paths with the learned potential PET-MAD-S 1.6, which only proposes structures (109 atoms): 1,227 s on 8 vCPUs (AMD EPYC).", "a search for forms and paths with the learned potential PET-OMAD-S 1.0, which only proposes structures (109 atoms): 702 s on 8 vCPUs (AMD EPYC).", "the choice of the next runs, with any further paths from the learned potential PET-MAD-S 1.6, 3 runs: 2 to 3 s each on 4 vCPUs (AMD EPYC).", "a r²SCAN single point in VASP, to screen a proposed structure, 5 runs (109 atoms): 712 to 1,469 s each on 16 vCPUs (AMD EPYC, Intel Xeon).", "a r²SCAN relaxation in VASP, with the guest's force constants (109 atoms): 2,963 s on 32 vCPUs (AMD EPYC).", "a r²SCAN search for a saddle in VASP, with the guest's force constants and a descent to its ends (109 atoms): 2,454 s on 32 vCPUs (Intel Xeon).", "PBEsol single points in VASP, with and without spin, 2 runs (109 atoms): 2,121 to 3,223 s each on 16 vCPUs (AMD EPYC, Intel Xeon)."]}